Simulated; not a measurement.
{"formula": "Ag3AsSe3", "space_group": "R3c", "property": "Raman spectrum", "method": {"name": "harmonic modes at Γ, from force constants, Born charges and Raman tensors by perturbation theory in r²SCAN, with Placzek's formula for a powder's areas at 532 nm and 300 K, off resonance", "program": "The DFT code, with our own scripts for the modes, their symmetries and their areas", "known_error": "In our tests on 40 insulators, half of 110 measured Raman lines were met within 1.4%, and nine in ten within 7%; the line of largest area was the one that is measured strongest in 8 of 10 crystals (whose spectra we took from memory), and no efficiency was set against a measured one."}, "notes": ["Strongest means of largest area. Widths aren't calculated, and a narrow line may stand taller.", "A mode whose frequency is imaginary or zero has no Raman strength.", "Only a few kinds of bond are examined in naming a mode's motion, so it may also stretch others.", "Polar modes are given at their transverse frequencies, with only the Raman area that is scattered within about 15 cm⁻¹ of those. Their longitudinal and oblique waves scatter at other frequencies, and are left out of the lines, the total and the shares.", "A negative frequency is an imaginary one.", "Stability away from Γ wasn't calculated.", "The remaining notes are on the crystal's structure and ground state.", "A real form can lie above another if it is made at high pressure or temperature. DFT can also misrank two forms, as r²SCAN puts rutile above anatase, and hcp Co above bcc.", "r²SCAN puts Cu's and Ag's filled d levels too high, so such a compound's gap is typically 0.6 to 1.1 eV too narrow, and can close."], "caution": "Some of these results are doubtful; see the notes after them.", "structure": {"cell": {"a": 11.389, "c": 8.957}, "sites": [["Ag", "18b", 0.0306, 0.4071, 0], ["As", "6a", 0, 0, 0.1219], ["Se", "18b", 0.2132, 0.4517, 0.6569]], "relaxed_in": "r²SCAN", "starting_structure": "a measured one from the Crystallography Open Database"}, "values": {"lines_allowed_by_symmetry": 19, "strongest_line_cm-1": 241, "strongest_line_percent_of_area": 44, "strongest_line_efficiency_1e-9_per_cm_per_sr": 7900, "total_efficiency_1e-9_per_cm_per_sr": 18000, "lines": [{"frequency_cm-1": -6, "symmetry": "E", "area_percent_of_strongest": null, "kinetic_energy_and_motion": "Ag 83%, Se 16%"}, {"frequency_cm-1": 24, "symmetry": "E", "area_percent_of_strongest": null, "kinetic_energy_and_motion": "Ag 89%"}, {"frequency_cm-1": 27, "symmetry": "A1", "area_percent_of_strongest": null, "kinetic_energy_and_motion": "Ag 76%, Se 18%"}, {"frequency_cm-1": 30, "symmetry": "E", "area_percent_of_strongest": null, "kinetic_energy_and_motion": "Ag 80%, Se 17%"}, {"frequency_cm-1": 32, "symmetry": "E", "area_percent_of_strongest": null, "kinetic_energy_and_motion": "Ag 90%"}, {"frequency_cm-1": 33, "symmetry": "A1", "area_percent_of_strongest": null, "kinetic_energy_and_motion": "Ag 97%"}, {"frequency_cm-1": 53, "symmetry": "E", "area_percent_of_strongest": 3, "kinetic_energy_and_motion": "Ag 54%, Se 31%"}, {"frequency_cm-1": 80, "symmetry": "E", "area_percent_of_strongest": 2, "kinetic_energy_and_motion": "Se 50%, Ag 30%, As 21%"}, {"frequency_cm-1": 92, "symmetry": "E", "area_percent_of_strongest": 10, "kinetic_energy_and_motion": "Se 55%, As 35%"}, {"frequency_cm-1": 114, "symmetry": "A1", "area_percent_of_strongest": 22, "kinetic_energy_and_motion": "Se 59%, As 22%, Ag 19%; stretches Ag–Se"}, {"frequency_cm-1": 133, "symmetry": "A1", "area_percent_of_strongest": 29, "kinetic_energy_and_motion": "Se 71%, Ag 15%; stretches Ag–Se"}, {"frequency_cm-1": 143, "symmetry": "E", "area_percent_of_strongest": 4, "kinetic_energy_and_motion": "Se 90%; stretches Ag–Se"}, {"frequency_cm-1": 145, "symmetry": "E", "area_percent_of_strongest": 6, "kinetic_energy_and_motion": "Se 86%; stretches Ag–Se"}, {"frequency_cm-1": 183, "symmetry": "A1", "area_percent_of_strongest": 2, "kinetic_energy_and_motion": "Se 58%, Ag 41%; stretches Ag–Se"}, {"frequency_cm-1": 195, "symmetry": "E", "area_percent_of_strongest": 4, "kinetic_energy_and_motion": "Se 51%, Ag 47%; stretches Ag–Se"}, {"frequency_cm-1": 199, "symmetry": "E", "area_percent_of_strongest": 8, "kinetic_energy_and_motion": "Se 47%, Ag 40%; stretches Ag–Se"}, {"frequency_cm-1": 227, "symmetry": "E", "area_percent_of_strongest": 36, "kinetic_energy_and_motion": "Se 51%, As 47%; stretches As–Se"}, {"frequency_cm-1": 231, "symmetry": "E", "area_percent_of_strongest": 3, "kinetic_energy_and_motion": "Se 51%, As 48%; stretches As–Se"}, {"frequency_cm-1": 241, "symmetry": "A1", "area_percent_of_strongest": 100, "kinetic_energy_and_motion": "Se 54%, As 46%; stretches As–Se"}], "optical_modes_by_where_symmetry_allows_them": {"Raman and infrared": "6A1 + 13E", "neither Raman nor infrared": "7A2"}, "mean_electronic_permittivity": 8.93}, "ground_state": {"method": "r²SCAN", "program": "dft", "energy_above_hull_meV_per_atom": 18, "magnetic_order": "none"}, "notes_on_the_results": {"notes": ["Its lines under 50 cm⁻¹ aren't counted among the strongest, in the shares or in the efficiencies. They lie close to the laser's own line, and their areas go nearly as the inverse square of an unsure frequency. As calculated, and in percent of the strongest line above 50 cm⁻¹, those areas are 10 at 24, 33 at 27, 35 at 30, 19 at 32 and 19 at 33 cm⁻¹.", "In the vibration at 241 cm⁻¹, with the largest move of an atom taken as 0.1 Å, the first-order changes of length include +0.11 Å for As–Se (2.43 Å long) and −0.03 to 0.00 Å for Ag–Se (2.56 to 2.84 Å long, and changing most at 2.58).", "With a least direct gap of only 1.44 eV in r²SCAN, the Raman strengths are rough, and in our test a gap of 1.2 eV gave ZnO the wrong strongest line. They grow fast as a gap narrows, so any error in the gap shows in them, and a laser of 2.33 eV that is near the real gap, or above it, gives other strengths, by resonance.", "The lowest frequency is too near zero to tell whether the crystal would distort, since for such a vibration a real one under 20 cm⁻¹ can't be told from an imaginary one.", "An imaginary mode, A2 at 12i cm⁻¹, isn't Raman-active, and so isn't among the lines.", "The remaining notes are on the crystal's structure and ground state.", "The crystal lies 18 meV per atom above another structure of this formula, in space group Pnma."]}, "run_times": {"this_property": ["r²SCAN DFPT Γ-point phonons, permittivity and Born charges with their ground state (14 atoms, 80 k-points, further k-points of its own for the field's response): 2.1 min on 16 vCPUs (AMD EPYC).", "r²SCAN DFPT Γ-point phonons with their ground state (14 atoms, 7×7×7 k-mesh): 3.7 min on 16 vCPUs (AMD EPYC).", "r²SCAN DFPT Raman tensors and χ⁽²⁾ with their ground state (14 atoms, 4×4×4 k-mesh, 5×5×5 k-mesh for the density and further k-points of its own for the field's response): 2.4 min on 16 vCPUs (AMD EPYC).", "Together these used 2.2 vCPU-hours."]}}